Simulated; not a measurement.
{"formula": "Al", "space_group": "Fm-3m", "property": "the elastic constants, and the bulk, shear and Young's moduli", "method": {"name": "small strains, starting from the crystal as relaxed in vdW-DF3-opt2", "program": "VASP 6.6.1", "run_in": "vdW-DF3-opt2", "as_run": ["VASP strained the relaxed crystal, in vdW-DF3-opt2."], "in_general": "The cell is strained slightly along each independent direction, its atoms are relaxed, and the elastic constants are read from the stresses, in the ground state's own method and magnetic order. The moduli are Hill's means for a dense polycrystal at 0 K. They say how a perfect crystal gives at first, and nothing of when it yields or breaks. Our DFT code, VASP or ABINIT gives the forces and stresses, and our own scripts fit the constants to them. Outside our DFT code they also relax the atoms, and they correct VASP's stress for its cutoff."}, "notes": ["VASP strained the relaxed crystal, in vdW-DF3-opt2."], "structure": {"cell": {"a": 4.033}, "sites": [["Al", "4a", 0, 0, 0]], "relaxed_in": "vdW-DF3-opt2", "starting_structure": "a measured one from the Crystallography Open Database"}, "values": {"bulk_modulus_in_GPa": 77, "shear_modulus_in_GPa": 28, "Young's_modulus_in_GPa": 76}, "notes_on_the_results": {"notes": ["Elastic constants in GPa (atoms relaxed under strains of about 2%): C₁₁ = 111, C₁₂ = 59.8, C₄₄ = 30.4.", "A polycrystal, by Hill's mean: bulk modulus 76.7 GPa, shear modulus 28.3 GPa, Young's modulus 75.6 GPa, Poisson's ratio 0.34."]}, "run_times": {"this_calculation": ["The learned potential PET-OMat, finite-difference Hessian to precondition DFT's relaxation, 2 runs (1 atom): 1 s each on 4 vCPUs (AMD EPYC).", "VASP, vdW-DF3-opt2 relaxation in a fixed cell for the elastic constants, 2 runs (1 atom, 29×29×29 k-mesh, 1 step): 29 to 38 s each on 16 vCPUs.", "Together these used 18 vCPU-minutes."]}}